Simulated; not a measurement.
{"formula": "Ba2CrTiSe6", "space_group": "P-3m1", "property": "relaxed structure and formation energy", "method": {"name": "r²SCAN+rVV10", "program": "dft", "known_error": "On compounds with a large volume per atom in our tests, it missed measured formation enthalpies by 0.06 eV per atom and volumes by 1.7% on average. Its competing phases and elements may have used one too. Put on one zero, their energies agreed within 0.13 meV per atom in nine of ten, but about one magnetic run in fifty ended in another state."}, "notes": ["A learned potential took the relaxation's first steps, and DFT finished it. No distortion of lower symmetry was looked for, except any that an order of spins or orbitals brings, so the crystal may be unstable against one.", "The hull is built from a list of measured and predicted phases of these elements, in the same method. Most of those were relaxed by a learned potential and then loosely by DFT, which in a few left the potential's cell as it was.", "In our tests the cohesive energies of 22 transition metals missed by 0.4 eV per atom on average, and a compound carries its elements' errors in proportion.", "The states at the Fermi level are averaged over about 0.1 eV.", "Our list of phases has no other structure of this formula, so none was compared.", "Without a U, r²SCAN+rVV10 can turn an insulating sulfide or selenide with moments into a metal, as r²SCAN did GaV₄S₈ in our tests, though most such metals had no gap in HSE06 either.", "r²SCAN+rVV10 can give a metal moments that are too large, or that the real one lacks, and can choose the wrong order."], "caution": "Some of these results are doubtful; see the notes after them.", "values": {"formation_energy_eV_per_atom": -1.562, "energy_above_hull_meV_per_atom": 41, "cohesive_energy_eV_per_atom": 4.49, "band_gap_eV": 0.0, "states_at_fermi_level_per_eV_per_atom": 0.71, "unenhanced_sommerfeld_coefficient_mJ_per_K2_per_mol_of_atoms": 1.68, "density_g_per_cm3": 5.58, "volume_Å3_per_atom": 25.24, "magnetic_order": "antiferromagnetic", "kind_of_order_is_decided_in_this_method": true, "net_moment_μB_per_formula_unit": 0.0, "dimensions_of_bonding": 3, "is_polar": false, "nearest_neighbours_Å": {"Cr–Se": 2.52, "Ti–Se": 2.54, "Ba–Se": 3.48}, "neighbours": {"Ba": "12 Se (6 at 3.48, 3 at 3.56 and 3 at 3.64 Å) [BaSe₁₂ anticuboctahedron]", "Cr": "6 Se at 2.52 Å and 2 Ti at 3.00 Å [CrSe₆ octahedron]", "Ti": "6 Se at 2.54 Å and 2 Cr at 3.00 Å [TiSe₆ octahedron]", "Se": "1 Cr at 2.52 Å, 1 Ti at 2.54 Å (Cr–Se–Ti 73°) and 4 Ba (2 at 3.48, 1 at 3.56 and 1 at 3.64 Å)"}, "lowest_mixture_of_other_formulas": [{"formula": "Ba2TiSe5", "space_group": "P2_1/c", "share_of_atoms": 0.4, "formation_energy_eV_per_atom": -1.761, "structure_is_by_analogy": true}, {"formula": "Ba2TiSe4", "space_group": "P2_1/m", "share_of_atoms": 0.35, "formation_energy_eV_per_atom": -1.971, "structure_is_from": "Alexandria"}, {"formula": "Cr2Se3", "space_group": "R-3", "share_of_atoms": 0.25, "formation_energy_eV_per_atom": -0.834, "structure_is_from": "the Materials Project"}], "energy_above_that_mixture_meV_per_atom": 41}, "structure": {"cell": {"a": 6.967, "c": 6.005}, "sites": [["Ba", "2d", "1/3", "2/3", 0.245], ["Cr", "1a", 0, 0, 0], ["Ti", "1b", 0, 0, 0.5], ["Se", "6i", 0.1688, 0.8312, 0.7539]], "relaxed_in": "r²SCAN+rVV10", "before_relaxation": {"source": "a calculated one, made by putting other elements into a structure from the Materials Project or the Crystallography Open Database and relaxing it with the learned potential PET-OMat", "space_group": "P-3m1", "cell": {"a": 7.076, "c": 5.976}, "sites": [["Ba", "2d", "1/3", "2/3", 0.2461], ["Cr", "1a", 0, 0, 0], ["Ti", "1b", 0, 0, 0.5], ["Se", "6i", 0.1673, 0.8327, 0.7549]]}}, "notes_on_the_results": {"notes": ["Through its 12 Se, Ba shares faces with 8 Ba, 3 Cr and 3 Ti, and corners with 6 Ba, 3 Cr and 3 Ti. Through its 6 Se, Cr shares faces with 6 Ba and 2 Ti, and corners with 6 Ba. Through its 6 Se, Ti shares faces with 6 Ba and 2 Cr, and corners with 6 Ba.", "The formation energy is relative to bcc Ba, antiferromagnetic bcc Cr, ω-Ti (lower in r²SCAN+rVV10 than its usual form) and trigonal Se.", "A non-collinear magnetic order, of which none was calculated, is likely to be lower."]}, "run_times": {"relaxation_and_ground_state": ["The learned potential PET-OMat, first guess at the structure, which DFT may not use (10 atoms): 6 s on 4 vCPUs (AMD EPYC).", "r²SCAN+rVV10 single point, 3 runs (10 atoms): from 11 s (180 k-points, light settings) to 28 s (48 k-points, spin-polarised) on 4 vCPUs (AMD EPYC), summing to 58 s.", "r²SCAN+rVV10 single point, 9 runs (spin-polarised): from 7 s (10 atoms, 180 k-points, light settings) to 44 s (20 atoms, 144 k-points, light settings) on 16 vCPUs (AMD EPYC), summing to 3.3 min.", "r²SCAN+rVV10 relaxation (10 atoms, 189 k-points, spin-polarised, 5 steps): 19 s on 16 vCPUs (AMD EPYC).", "r²SCAN+rVV10 single point with band energies (20 atoms, 192 k-points, bands at 157 k-points, spin-polarised): 1.8 min on 16 vCPUs (AMD EPYC).", "Together these used 91 vCPU-minutes."]}}